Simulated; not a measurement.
{"formula": "TaRu", "space_group": "P4/mmm", "property": "core-level shift in X-ray photoemission", "of": {"line": "Ru 3d", "reference": "ruthenium, in space group 194"}, "method": {"name": "r²SCAN without spin–orbit coupling, with a core electron lifted to the Fermi level on one atom in a supercell of 32 atoms, and the valence electrons relaxed (ΔSCF). Our own script subtracts the reference crystal's result", "program": "VASP 6.6.1", "known_error": "In our tests on 43 lines of metals it missed the measured shifts by 0.3 eV on average, and Pd's and Pt's in intermetallics were about 0.6 too high."}, "notes": ["A positive shift is a higher binding energy than the reference's. The initial-state part is from the level's depth in the ground state, and the screening part is positive where the hole is screened less well than in the reference. Satellites, vibrations and surfaces are left out.", "The level's depth is from the crystal's own cell, and the screening part from two runs of the supercell with the same settings, with the hole and without. There the hole's atom is a species of its own, and the others may have softer PAW files.", "The reference was calculated at its measured structure.", "The remaining notes are on the crystal's structure and ground state.", "A real form can lie above another if it is made at high pressure or temperature. DFT can also misrank two forms, as r²SCAN puts rutile above anatase, and hcp Co above bcc."], "caution": "The crystal's structure or ground state is in some doubt; see the notes after the results.", "structure": {"cell": {"a": 3.044, "c": 3.393}, "sites": [["Ta", "1a", 0, 0, 0], ["Ru", "1d", 0.5, 0.5, 0.5]], "relaxed_in": "r²SCAN", "starting_structure": "a measured one from the Crystallography Open Database"}, "values": {"binding_energy_from_the_fermi_level_eV": 280.01, "binding_energy_shift_eV": 0.01, "initial_state_part_eV": -0.02, "screening_part_eV": 0.03, "counted_from": "the Fermi level", "reference_counted_from": "the Fermi level"}, "ground_state": {"method": "r²SCAN", "program": "our DFT code", "energy_above_hull_meV_per_atom": 76, "magnetic_order": "none"}, "notes_on_the_results": {"notes": ["The remaining notes are on the crystal's structure and ground state.", "The crystal lies 76 meV per atom above another structure of this formula, one from our own calculations in space group P2/m."]}, "run_times": {"this_property": ["VASP, r²SCAN ground state with its core levels, 2 runs (2 atoms): 34 s (6,656 k-points) and 35 s (9,216 k-points) on 16 vCPUs (AMD EPYC).", "VASP, r²SCAN ΔSCF core-level binding energy from a ground state and a core-hole run, 2 runs: 7.2 min (36 atoms, 4×4×4 k-mesh) and 8.6 min (32 atoms, 75 k-points) on 16 vCPUs (AMD EPYC).", "Together these used 4.5 vCPU-hours.", "Its runs, timed or not, include those on its reference."]}}